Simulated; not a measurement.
{"material": "monolayer antimonene on TaC(100)", "family": "contacts to monolayer semiconductors", "design": {"channel": "antimonene", "contact": "TaC", "face": null}, "system": "monolayer antimonene on TaC(100)", "channel": "antimonene", "contact": "TaC", "contact_structure": "rock salt", "contact_face": "(100)", "method": "One unstrained sheet on a slab of the contact, relaxed in r²SCAN+rVV10 by our DFT code, with 0.1 eV of Gaussian smearing, from a structure that the learned potential PET-MAD had chosen and relaxed. The Fermi level and the electrostatic potential are from r²SCAN+rVV10 single points in our DFT code. The work of separation is from r²SCAN+rVV10 single points on the whole and its two parts, in our DFT code. The free sheet's HSE06 band edges, from our DFT code, with corrections for spin–orbit coupling and the k-mesh from r²SCAN+rVV10 in VASP 6.6.1 (our patched build), are placed by the electrostatic potential at the sheet's innermost atoms. The values are the cells' weighted mean. The sheet can shift the work function even of this contact's underside, so that is taken from a single point on each bare slab, with the contact's atoms left in place, in r²SCAN+rVV10 in our DFT code. The change in the vacuum level is counted from that bare underside too, so it includes any change that the sheet makes by moving the contact's top atoms.", "check_against_measurements": {"summary": "Against published spectra of 18 monolayers on clean conductors (such as those of Bruix et al.), hole barriers were 0.20 eV off (root mean square, and 0.64 at worst), and the change from one channel to another 0.13 eV off, while three monolayer transistors' electron barriers (Xing et al. and Liu et al.) were 0.16 to 0.63 eV under the calculated ones. The change from one contact to another is much less sure: in those spectra it was 0.23 eV off, no better than predicting no change (0.20), and in devices, mostly of thicker flakes that were calculated as one sheet, it was 0.34 eV off against 0.42, a gain that rests on one laboratory's series, with only 5 of 14 large calculated changes measured at half their size or more. One more measured contact gave no result, as its relaxation didn't settle. A later comparison, with one spectrum each of MoSSe, WSSe, PtTe₂, phosphorene, arsenene and PbI₂ (such as that of Sakano et al.), was worse: their hole barriers were 0.38 eV off (0.73 for phosphorene), and a change of channel 0.41 eV, against 0.73 for predicting none. Beyond those, only the dichalcogenides of Mo and W, PtSe₂, InSe and GaSe were compared. The other properties, the metallic compounds and most of the other contacts weren't.", "properties": {"electron barrier": {"bar": "missed, with an error of 0.23 eV in a change of contact in spectra, against 0.20 for predicting no change, though it met the bar in devices and, over all the spectra, for a change of channel", "least_change_taken_as_resolved": "0.45 eV"}, "hole barrier": {"bar": "missed, with an error of 0.23 eV in a change of contact in spectra, against 0.20 for predicting no change, though it met the bar in devices and, over all the spectra, for a change of channel", "least_change_taken_as_resolved": "0.45 eV"}}, "failed": {"a barrier's change between two contacts, against spectra": "an error in a change of 0.23 eV, against a bar of 0.40 and 0.20 for predicting no change, though it beat that against devices"}}, "limits": "This is an ideal, clean and static contact to an undoped sheet, unlike a metal that is evaporated straight onto one. The free sheet's edges are moved rigidly, which leaves out the contact's screening of the gap and the mixing of their states. Barriers read from transistors can be far lower. Only pure Fe, Co and Ni have spin, and no charge density wave is looked for, though a contact's free top layer can relax into one. A thin slab's work function and the change in its vacuum level swing with its thickness, and the sheet can settle differently on each slab. Here the two slabs' changes are 0.05 eV apart (1.5% of the work function).", "caution": "Some of these results are doubtful; see the notes after them.", "definitions": "The electron barrier is the sheet's conduction edge less the Fermi level, and the hole barrier the Fermi level less its valence edge. The spacing is between the two facing planes of atoms. The work of separation parts the two without letting either relax.", "free_sheet": {"structure": "buckled honeycomb", "lattice_A": [4.071, 4.071], "ionisation_energy_eV": 4.9, "electron_affinity_eV": 3.431}, "values": {"electron_barrier_eV": 0.528, "hole_barrier_eV": 0.942, "work_function_of_slab_underside_eV": 3.569, "vacuum_level_change_on_adding_sheet_eV": 0.322, "rigid_work_of_separation_J_per_m2": 0.98, "spacing_between_outer_planes_A": 2.953}, "cells": [{"contact_thickness": "4 planes", "contact_strains": [0.0135, -0.0187], "area_A2": 157.85, "weight": 0.5, "values": {"electron_barrier_eV": 0.501, "hole_barrier_eV": 0.968, "work_function_of_slab_underside_eV": 3.516, "vacuum_level_change_on_adding_sheet_eV": 0.35, "rigid_work_of_separation_J_per_m2": 0.947, "spacing_between_outer_planes_A": 2.987}, "largest_force_eV_per_A": 0.07, "structure_from_learned_potential": {"cell_A": [[0.0, 7.051, 0.0], [-22.388, -3.525, 0.0], [0.0, 0.0, 25.87]], "symbols": ["Sb", "Sb", "Sb", "Sb", "Sb", "Sb", "Sb", "Sb", "Sb", "Sb", "Sb", "Sb", "Sb", "Sb", "Sb", "Sb", "Sb", "Sb", "Sb", "Sb", "Sb", "Sb", "Ta", "Ta", "Ta", "Ta", "Ta", "Ta", "Ta", "Ta", "Ta", "Ta", "Ta", "Ta", "Ta", "Ta", "Ta", "Ta", "C", "C", "C", "C", "C", "C", "C", "C", "C", "C", "C", "C", "C", "C", "C", "C", "Ta", "Ta", "Ta", "Ta", "Ta", "Ta", "Ta", "Ta", "Ta", "Ta", "Ta", "Ta", "Ta", "Ta", "Ta", "Ta", "C", "C", "C", "C", "C", "C", "C", "C", "C", "C", "C", "C", "C", "C", "C", "C", "Ta", "Ta", "Ta", "Ta", "Ta", "Ta", "Ta", "Ta", "Ta", "Ta", "Ta", "Ta", "Ta", "Ta", "Ta", "Ta", "C", "C", "C", "C", "C", "C", "C", "C", "C", "C", "C", "C", "C", "C", "C", "C", "Ta", "Ta", "Ta", "Ta", "Ta", "Ta", "Ta", "Ta", "Ta", "Ta", "Ta", "Ta", "Ta", "Ta", "Ta", "Ta", "C", "C", "C", "C", "C", "C", "C", "C", "C", "C", "C", "C", "C", "C", "C", "C"], "positions_A": [[-34.902, 2.995, 17.018], [-32.997, 4.15, 18.87], [-30.96, 3.027, 17.186], [-28.842, 4.269, 18.732], [-32.914, 6.435, 17.135], [-30.919, 7.722, 18.816], [-26.752, 3.18, 17.059], [-24.618, 4.369, 18.598], [-28.868, 6.656, 17.107], [-26.709, 7.808, 18.619], [-22.812, 3.163, 16.712], [-20.613, 4.318, 18.032], [-24.697, 6.657, 16.881], [-22.701, 7.94, 18.479], [-18.531, 2.847, 16.672], [-16.702, 4.117, 18.471], [-20.776, 6.859, 16.668], [-18.71, 7.679, 18.457], [-14.694, 3.01, 16.794], [-12.705, 4.108, 18.573], [-16.74, 6.418, 16.781], [-14.75, 7.681, 18.408], [-2.822, 5.728, 13.642], [-1.431, 2.868, 13.666], [-0.016, -0.012, 13.688], [-5.606, 4.403, 13.642], [-4.215, 1.537, 13.641], [-8.391, 3.083, 13.642], [-6.998, 0.218, 13.641], [-12.572, 4.64, 13.638], [-11.182, 1.772, 13.647], [-9.783, -1.098, 13.648], [-15.353, 3.299, 13.681], [-13.966, 0.436, 13.639], [-18.193, 2.018, 13.685], [-16.784, -0.866, 13.697], [-20.985, 0.634, 13.686], [-19.59, -2.203, 13.635], [-21.702, -1.454, 13.843], [-20.302, 2.756, 13.853], [-18.879, -0.108, 13.843], [-2.128, 0.767, 13.846], [-0.713, 4.934, 13.84], [-4.912, -0.556, 13.82], [-3.527, 3.639, 13.834], [-9.088, 0.999, 13.841], [-7.692, 5.174, 13.841], [-6.3, 2.301, 13.828], [-11.873, -0.324, 13.819], [-10.484, 3.87, 13.836], [-14.665, -1.644, 13.864], [-13.258, 2.531, 13.842], [-17.474, 4.096, 13.836], [-16.075, 1.227, 13.856], [-2.099, 0.771, 11.486], [-0.7, 4.957, 11.486], [-21.689, -1.432, 11.486], [-4.898, -0.551, 11.486], [-3.498, 3.635, 11.486], [-7.696, 5.178, 11.486], [-6.297, 2.314, 11.486], [-11.894, -0.33, 11.486], [-10.495, 3.856, 11.486], [-9.095, 0.992, 11.486], [-14.692, -1.652, 11.486], [-13.293, 2.534, 11.486], [-17.491, 4.076, 11.486], [-16.092, 1.212, 11.486], [-20.29, 2.754, 11.486], [-18.89, -0.11, 11.486], [-20.989, 0.661, 11.585], [-19.59, -2.203, 11.585], [-18.191, 1.983, 11.585], [-1.399, 2.864, 11.585], [0.0, 0.0, 11.585], [-4.198, 1.542, 11.585], [-2.799, 5.729, 11.585], [-8.396, 3.085, 11.585], [-6.996, 0.22, 11.585], [-5.597, 4.407, 11.585], [-11.194, 1.763, 11.585], [-9.795, -1.102, 11.585], [-13.993, 0.441, 11.585], [-12.594, 4.627, 11.585], [-16.791, -0.881, 11.585], [-15.392, 3.305, 11.585], [-1.399, 2.864, 9.381], [0.0, 0.0, 9.381], [-20.989, 0.661, 9.381], [-4.198, 1.542, 9.381], [-2.799, 5.729, 9.381], [-6.996, 0.22, 9.381], [-5.597, 4.407, 9.381], [-11.194, 1.763, 9.381], [-9.795, -1.102, 9.381], [-8.396, 3.085, 9.381], [-13.993, 0.441, 9.381], [-12.594, 4.627, 9.381], [-16.791, -0.881, 9.381], [-15.392, 3.305, 9.381], [-19.59, -2.203, 9.381], [-18.191, 1.983, 9.381], [-20.29, 2.754, 9.264], [-18.89, -0.11, 9.264], [-17.491, 4.076, 9.264], [-0.7, 4.957, 9.264], [-21.689, -1.432, 9.264], [-3.498, 3.635, 9.264], [-2.099, 0.771, 9.264], [-7.696, 5.178, 9.264], [-6.297, 2.314, 9.264], [-4.898, -0.551, 9.264], [-10.495, 3.856, 9.264], [-9.095, 0.992, 9.264], [-13.293, 2.534, 9.264], [-11.894, -0.33, 9.264], [-16.092, 1.212, 9.264], [-14.692, -1.652, 9.264], [-0.7, 4.957, 7.216], [-21.689, -1.432, 7.216], [-20.29, 2.754, 7.216], [-3.498, 3.635, 7.216], [-2.099, 0.771, 7.216], [-6.297, 2.314, 7.216], [-4.898, -0.551, 7.216], [-10.495, 3.856, 7.216], [-9.095, 0.992, 7.216], [-7.696, 5.178, 7.216], [-13.293, 2.534, 7.216], [-11.894, -0.33, 7.216], [-16.092, 1.212, 7.216], [-14.692, -1.652, 7.216], [-18.89, -0.11, 7.216], [-17.491, 4.076, 7.216], [-19.59, -2.203, 7.0], [-18.191, 1.983, 7.0], [-16.791, -0.881, 7.0], [0.0, 0.0, 7.0], [-20.989, 0.661, 7.0], [-2.799, 5.729, 7.0], [-1.399, 2.864, 7.0], [-6.996, 0.22, 7.0], [-5.597, 4.407, 7.0], [-4.198, 1.542, 7.0], [-9.795, -1.102, 7.0], [-8.396, 3.085, 7.0], [-12.594, 4.627, 7.0], [-11.194, 1.763, 7.0], [-15.392, 3.305, 7.0], [-13.993, 0.441, 7.0]]}, "structure_after_dft": {"cell_A": [[0.0, 7.051, 0.0], [-22.388, -3.525, 0.0], [0.0, 0.0, 25.87]], "symbols": ["Sb", "Sb", "Sb", "Sb", "Sb", "Sb", "Sb", "Sb", "Sb", "Sb", "Sb", "Sb", "Sb", "Sb", "Sb", "Sb", "Sb", "Sb", "Sb", "Sb", "Sb", "Sb", "Ta", "Ta", "Ta", "Ta", "Ta", "Ta", "Ta", "Ta", "Ta", "Ta", "Ta", "Ta", "Ta", "Ta", "Ta", "Ta", "C", "C", "C", "C", "C", "C", "C", "C", "C", "C", "C", "C", "C", "C", "C", "C", "Ta", "Ta", "Ta", "Ta", "Ta", "Ta", "Ta", "Ta", "Ta", "Ta", "Ta", "Ta", "Ta", "Ta", "Ta", "Ta", "C", "C", "C", "C", "C", "C", "C", "C", "C", "C", "C", "C", "C", "C", "C", "C", "Ta", "Ta", "Ta", "Ta", "Ta", "Ta", "Ta", "Ta", "Ta", "Ta", "Ta", "Ta", "Ta", "Ta", "Ta", "Ta", "C", "C", "C", "C", "C", "C", "C", "C", "C", "C", "C", "C", "C", "C", "C", "C", "Ta", "Ta", "Ta", "Ta", "Ta", "Ta", "Ta", "Ta", "Ta", "Ta", "Ta", "Ta", "Ta", "Ta", "Ta", "Ta", "C", "C", "C", "C", "C", "C", "C", "C", "C", "C", "C", "C", "C", "C", "C", "C"], "positions_A": [[-35.191, 2.751, 16.885], [-33.221, 3.835, 18.597], [-31.561, 2.62, 16.67], [-28.871, 3.982, 16.761], [-33.093, 6.042, 16.806], [-30.959, 7.388, 18.181], [-26.142, 2.851, 16.604], [-24.504, 4.194, 18.508], [-28.615, 6.896, 16.571], [-26.633, 7.76, 18.42], [-22.581, 3.046, 16.806], [-20.504, 4.184, 18.324], [-24.6, 6.501, 16.862], [-22.626, 7.775, 18.466], [-18.554, 2.792, 16.774], [-16.658, 4.021, 18.48], [-20.702, 6.595, 16.739], [-18.721, 7.58, 18.483], [-14.737, 2.808, 16.798], [-12.657, 3.859, 18.416], [-16.808, 6.309, 16.811], [-14.858, 7.518, 18.44], [-2.817, 5.726, 13.734], [-1.419, 2.861, 13.722], [-0.01, -0.017, 13.727], [-5.62, 4.394, 13.728], [-4.205, 1.544, 13.673], [-8.394, 3.087, 13.668], [-6.984, 0.223, 13.76], [-12.588, 4.641, 13.681], [-11.186, 1.787, 13.724], [-9.8, -1.096, 13.745], [-15.373, 3.299, 13.721], [-13.972, 0.44, 13.683], [-18.195, 1.998, 13.721], [-16.788, -0.876, 13.734], [-20.985, 0.639, 13.711], [-19.59, -2.203, 13.676], [-21.7, -1.449, 13.829], [-20.297, 2.752, 13.843], [-18.885, -0.11, 13.839], [-2.108, 0.769, 13.839], [-0.706, 4.94, 13.841], [-4.906, -0.555, 13.776], [-3.518, 3.634, 13.832], [-9.089, 1.008, 13.84], [-7.696, 5.175, 13.827], [-6.299, 2.305, 13.752], [-11.882, -0.315, 13.812], [-10.49, 3.874, 13.814], [-14.681, -1.649, 13.854], [-13.273, 2.537, 13.837], [-17.482, 4.085, 13.837], [-16.085, 1.217, 13.846], [-2.099, 0.771, 11.528], [-0.7, 4.957, 11.528], [-21.689, -1.432, 11.528], [-4.898, -0.551, 11.528], [-3.498, 3.635, 11.528], [-7.696, 5.178, 11.528], [-6.297, 2.314, 11.528], [-11.894, -0.33, 11.528], [-10.495, 3.856, 11.528], [-9.095, 0.992, 11.528], [-14.692, -1.652, 11.528], [-13.293, 2.534, 11.528], [-17.491, 4.076, 11.528], [-16.092, 1.212, 11.528], [-20.29, 2.754, 11.528], [-18.89, -0.11, 11.528], [-20.989, 0.661, 11.633], [-19.59, -2.203, 11.633], [-18.191, 1.983, 11.633], [-1.399, 2.864, 11.633], [0.0, 0.0, 11.633], [-4.198, 1.542, 11.633], [-2.799, 5.729, 11.633], [-8.396, 3.085, 11.633], [-6.996, 0.22, 11.633], [-5.597, 4.407, 11.633], [-11.194, 1.763, 11.633], [-9.795, -1.102, 11.633], [-13.993, 0.441, 11.633], [-12.594, 4.627, 11.633], [-16.791, -0.881, 11.633], [-15.392, 3.305, 11.633], [-1.399, 2.864, 9.437], [0.0, 0.0, 9.437], [-20.989, 0.661, 9.437], [-4.198, 1.542, 9.437], [-2.799, 5.729, 9.437], [-6.996, 0.22, 9.437], [-5.597, 4.407, 9.437], [-11.194, 1.763, 9.437], [-9.795, -1.102, 9.437], [-8.396, 3.085, 9.437], [-13.993, 0.441, 9.437], [-12.594, 4.627, 9.437], [-16.791, -0.881, 9.437], [-15.392, 3.305, 9.437], [-19.59, -2.203, 9.437], [-18.191, 1.983, 9.437], [-20.29, 2.754, 9.298], [-18.89, -0.11, 9.298], [-17.491, 4.076, 9.298], [-0.7, 4.957, 9.298], [-21.689, -1.432, 9.298], [-3.498, 3.635, 9.298], [-2.099, 0.771, 9.298], [-7.696, 5.178, 9.298], [-6.297, 2.314, 9.298], [-4.898, -0.551, 9.298], [-10.495, 3.856, 9.298], [-9.095, 0.992, 9.298], [-13.293, 2.534, 9.298], [-11.894, -0.33, 9.298], [-16.092, 1.212, 9.298], [-14.692, -1.652, 9.298], [-0.7, 4.957, 7.259], [-21.689, -1.432, 7.259], [-20.29, 2.754, 7.259], [-3.498, 3.635, 7.259], [-2.099, 0.771, 7.259], [-6.297, 2.314, 7.259], [-4.898, -0.551, 7.259], [-10.495, 3.856, 7.259], [-9.095, 0.992, 7.259], [-7.696, 5.178, 7.259], [-13.293, 2.534, 7.259], [-11.894, -0.33, 7.259], [-16.092, 1.212, 7.259], [-14.692, -1.652, 7.259], [-18.89, -0.11, 7.259], [-17.491, 4.076, 7.259], [-19.59, -2.203, 7.072], [-18.191, 1.983, 7.072], [-16.791, -0.881, 7.072], [0.0, 0.0, 7.072], [-20.989, 0.661, 7.072], [-2.799, 5.729, 7.072], [-1.399, 2.864, 7.072], [-6.996, 0.22, 7.072], [-5.597, 4.407, 7.072], [-4.198, 1.542, 7.072], [-9.795, -1.102, 7.072], [-8.396, 3.085, 7.072], [-12.594, 4.627, 7.072], [-11.194, 1.763, 7.072], [-15.392, 3.305, 7.072], [-13.993, 0.441, 7.072]]}}, {"contact_thickness": "5 planes", "contact_strains": [0.0135, -0.0187], "area_A2": 157.85, "weight": 0.5, "values": {"electron_barrier_eV": 0.555, "hole_barrier_eV": 0.915, "work_function_of_slab_underside_eV": 3.623, "vacuum_level_change_on_adding_sheet_eV": 0.295, "rigid_work_of_separation_J_per_m2": 1.013, "spacing_between_outer_planes_A": 2.919}, "largest_force_eV_per_A": 0.07, "structure_from_learned_potential": {"cell_A": [[0.0, 7.051, 0.0], [-22.388, -3.525, 0.0], [0.0, 0.0, 28.116]], "symbols": ["Sb", "Sb", "Sb", "Sb", "Sb", "Sb", "Sb", "Sb", "Sb", "Sb", "Sb", "Sb", "Sb", "Sb", "Sb", "Sb", "Sb", "Sb", "Sb", "Sb", "Sb", "Sb", "Ta", "Ta", "Ta", "Ta", "Ta", "Ta", "Ta", "Ta", "Ta", "Ta", "Ta", "Ta", "Ta", "Ta", "Ta", "Ta", "C", "C", "C", "C", "C", "C", "C", "C", "C", "C", "C", "C", "C", "C", "C", "C", "Ta", "Ta", "Ta", "Ta", "Ta", "Ta", "Ta", "Ta", "Ta", "Ta", "Ta", "Ta", "Ta", "Ta", "Ta", "Ta", "C", "C", "C", "C", "C", "C", "C", "C", "C", "C", "C", "C", "C", "C", "C", "C", "Ta", "Ta", "Ta", "Ta", "Ta", "Ta", "Ta", "Ta", "Ta", "Ta", "Ta", "Ta", "Ta", "Ta", "Ta", "Ta", "C", "C", "C", "C", "C", "C", "C", "C", "C", "C", "C", "C", "C", "C", "C", "C", "Ta", "Ta", "Ta", "Ta", "Ta", "Ta", "Ta", "Ta", "Ta", "Ta", "Ta", "Ta", "Ta", "Ta", "Ta", "Ta", "C", "C", "C", "C", "C", "C", "C", "C", "C", "C", "C", "C", "C", "C", "C", "C", "Ta", "Ta", "Ta", "Ta", "Ta", "Ta", "Ta", "Ta", "Ta", "Ta", "Ta", "Ta", "Ta", "Ta", "Ta", "Ta", "C", "C", "C", "C", "C", "C", "C", "C", "C", "C", "C", "C", "C", "C", "C", "C"], "positions_A": [[-21.157, 5.831, 19.284], [-19.016, 7.015, 20.815], [-17.204, 5.81, 18.938], [-15.004, 6.967, 20.256], [-19.096, 9.303, 19.098], [-17.106, 10.587, 20.703], [-12.921, 5.498, 18.899], [-11.097, 6.773, 20.699], [-15.173, 9.508, 18.898], [-13.103, 10.329, 20.681], [-9.081, 5.663, 19.033], [-7.1, 6.764, 20.821], [-11.133, 9.069, 19.004], [-9.146, 10.329, 20.637], [-4.912, 5.574, 19.39], [-2.921, 6.854, 21.079], [-6.899, 9.172, 19.26], [-5.003, 10.334, 21.116], [-0.891, 5.779, 19.35], [1.282, 6.93, 20.837], [-2.961, 9.205, 19.441], [-0.84, 10.447, 20.979], [-2.795, 5.726, 15.878], [-1.401, 2.861, 15.877], [-0.009, -0.003, 15.877], [-5.586, 4.414, 15.882], [-4.187, 1.544, 15.885], [-8.37, 3.079, 15.873], [-6.975, 0.231, 15.873], [-12.596, 4.664, 15.925], [-11.187, 1.777, 15.934], [-9.756, -1.108, 15.918], [-15.386, 3.275, 15.925], [-13.993, 0.441, 15.868], [-18.223, 1.987, 15.903], [-16.806, -0.893, 15.929], [-21.006, 0.656, 15.876], [-19.613, -2.204, 15.877], [-21.704, -1.437, 16.061], [-20.319, 2.758, 16.073], [-18.921, -0.114, 16.086], [-2.097, 0.766, 16.083], [-0.704, 4.945, 16.071], [-4.888, -0.538, 16.078], [-3.492, 3.641, 16.084], [-9.067, 0.999, 16.105], [-7.661, 5.173, 16.08], [-6.277, 2.318, 16.06], [-11.876, -0.309, 16.075], [-10.477, 3.87, 16.097], [-14.705, -1.65, 16.094], [-13.281, 2.535, 16.084], [-17.505, 4.052, 16.079], [-16.106, 1.189, 16.082], [-2.099, 0.771, 13.744], [-0.7, 4.957, 13.744], [-21.689, -1.432, 13.744], [-4.898, -0.551, 13.744], [-3.498, 3.635, 13.744], [-7.696, 5.178, 13.744], [-6.297, 2.314, 13.744], [-11.894, -0.33, 13.744], [-10.495, 3.856, 13.744], [-9.095, 0.992, 13.744], [-14.692, -1.652, 13.744], [-13.293, 2.534, 13.744], [-17.491, 4.076, 13.744], [-16.092, 1.212, 13.744], [-20.29, 2.754, 13.744], [-18.89, -0.11, 13.744], [-20.989, 0.661, 13.798], [-19.59, -2.203, 13.798], [-18.191, 1.983, 13.798], [-1.399, 2.864, 13.798], [0.0, 0.0, 13.798], [-4.198, 1.542, 13.798], [-2.799, 5.729, 13.798], [-8.396, 3.085, 13.798], [-6.996, 0.22, 13.798], [-5.597, 4.407, 13.798], [-11.194, 1.763, 13.798], [-9.795, -1.102, 13.798], [-13.993, 0.441, 13.798], [-12.594, 4.627, 13.798], [-16.791, -0.881, 13.798], [-15.392, 3.305, 13.798], [-1.399, 2.864, 11.537], [0.0, 0.0, 11.537], [-20.989, 0.661, 11.537], [-4.198, 1.542, 11.537], [-2.799, 5.729, 11.537], [-6.996, 0.22, 11.537], [-5.597, 4.407, 11.537], [-11.194, 1.763, 11.537], [-9.795, -1.102, 11.537], [-8.396, 3.085, 11.537], [-13.993, 0.441, 11.537], [-12.594, 4.627, 11.537], [-16.791, -0.881, 11.537], [-15.392, 3.305, 11.537], [-19.59, -2.203, 11.537], [-18.191, 1.983, 11.537], [-20.29, 2.754, 11.55], [-18.89, -0.11, 11.55], [-17.491, 4.076, 11.55], [-0.7, 4.957, 11.55], [-21.689, -1.432, 11.55], [-3.498, 3.635, 11.55], [-2.099, 0.771, 11.55], [-7.696, 5.178, 11.55], [-6.297, 2.314, 11.55], [-4.898, -0.551, 11.55], [-10.495, 3.856, 11.55], [-9.095, 0.992, 11.55], [-13.293, 2.534, 11.55], [-11.894, -0.33, 11.55], [-16.092, 1.212, 11.55], [-14.692, -1.652, 11.55], [-0.7, 4.957, 9.37], [-21.689, -1.432, 9.37], [-20.29, 2.754, 9.37], [-3.498, 3.635, 9.37], [-2.099, 0.771, 9.37], [-6.297, 2.314, 9.37], [-4.898, -0.551, 9.37], [-10.495, 3.856, 9.37], [-9.095, 0.992, 9.37], [-7.696, 5.178, 9.37], [-13.293, 2.534, 9.37], [-11.894, -0.33, 9.37], [-16.092, 1.212, 9.37], [-14.692, -1.652, 9.37], [-18.89, -0.11, 9.37], [-17.491, 4.076, 9.37], [-19.59, -2.203, 9.284], [-18.191, 1.983, 9.284], [-16.791, -0.881, 9.284], [0.0, 0.0, 9.284], [-20.989, 0.661, 9.284], [-2.799, 5.729, 9.284], [-1.399, 2.864, 9.284], [-6.996, 0.22, 9.284], [-5.597, 4.407, 9.284], [-4.198, 1.542, 9.284], [-9.795, -1.102, 9.284], [-8.396, 3.085, 9.284], [-12.594, 4.627, 9.284], [-11.194, 1.763, 9.284], [-15.392, 3.305, 9.284], [-13.993, 0.441, 9.284], [0.0, 0.0, 7.221], [-20.989, 0.661, 7.221], [-19.59, -2.203, 7.221], [-2.799, 5.729, 7.221], [-1.399, 2.864, 7.221], [-5.597, 4.407, 7.221], [-4.198, 1.542, 7.221], [-9.795, -1.102, 7.221], [-8.396, 3.085, 7.221], [-6.996, 0.22, 7.221], [-12.594, 4.627, 7.221], [-11.194, 1.763, 7.221], [-15.392, 3.305, 7.221], [-13.993, 0.441, 7.221], [-18.191, 1.983, 7.221], [-16.791, -0.881, 7.221], [-18.89, -0.11, 7.0], [-17.491, 4.076, 7.0], [-16.092, 1.212, 7.0], [-21.689, -1.432, 7.0], [-20.29, 2.754, 7.0], [-2.099, 0.771, 7.0], [-0.7, 4.957, 7.0], [-6.297, 2.314, 7.0], [-4.898, -0.551, 7.0], [-3.498, 3.635, 7.0], [-9.095, 0.992, 7.0], [-7.696, 5.178, 7.0], [-11.894, -0.33, 7.0], [-10.495, 3.856, 7.0], [-14.692, -1.652, 7.0], [-13.293, 2.534, 7.0]]}, "structure_after_dft": {"cell_A": [[0.0, 7.051, 0.0], [-22.388, -3.525, 0.0], [0.0, 0.0, 28.116]], "symbols": ["Sb", "Sb", "Sb", "Sb", "Sb", "Sb", "Sb", "Sb", "Sb", "Sb", "Sb", "Sb", "Sb", "Sb", "Sb", "Sb", "Sb", "Sb", "Sb", "Sb", "Sb", "Sb", "Ta", "Ta", "Ta", "Ta", "Ta", "Ta", "Ta", "Ta", "Ta", "Ta", "Ta", "Ta", "Ta", "Ta", "Ta", "Ta", "C", "C", "C", "C", "C", "C", "C", "C", "C", "C", "C", "C", "C", "C", "C", "C", "Ta", "Ta", "Ta", "Ta", "Ta", "Ta", "Ta", "Ta", "Ta", "Ta", "Ta", "Ta", "Ta", "Ta", "Ta", "Ta", "C", "C", "C", "C", "C", "C", "C", "C", "C", "C", "C", "C", "C", "C", "C", "C", "Ta", "Ta", "Ta", "Ta", "Ta", "Ta", "Ta", "Ta", "Ta", "Ta", "Ta", "Ta", "Ta", "Ta", "Ta", "Ta", "C", "C", "C", "C", "C", "C", "C", "C", "C", "C", "C", "C", "C", "C", "C", "C", "Ta", "Ta", "Ta", "Ta", "Ta", "Ta", "Ta", "Ta", "Ta", "Ta", "Ta", "Ta", "Ta", "Ta", "Ta", "Ta", "C", "C", "C", "C", "C", "C", "C", "C", "C", "C", "C", "C", "C", "C", "C", "C", "Ta", "Ta", "Ta", "Ta", "Ta", "Ta", "Ta", "Ta", "Ta", "Ta", "Ta", "Ta", "Ta", "Ta", "Ta", "Ta", "C", "C", "C", "C", "C", "C", "C", "C", "C", "C", "C", "C", "C", "C", "C", "C"], "positions_A": [[-20.554, 5.529, 18.808], [-18.911, 6.891, 20.708], [-17.004, 5.735, 18.992], [-14.884, 6.891, 20.421], [-18.988, 9.185, 19.054], [-17.045, 10.481, 20.674], [-12.917, 5.428, 18.96], [-11.066, 6.692, 20.69], [-15.13, 9.343, 18.928], [-13.127, 10.245, 20.69], [-9.166, 5.488, 18.978], [-7.057, 6.521, 20.551], [-11.229, 8.966, 19.006], [-9.282, 10.194, 20.612], [-5.111, 5.131, 18.971], [-2.979, 6.485, 20.341], [-7.223, 8.961, 19.056], [-5.268, 10.004, 20.799], [-0.591, 6.028, 18.784], [1.381, 6.9, 20.638], [-3.573, 8.806, 18.878], [-0.91, 10.161, 18.996], [-2.798, 5.731, 15.916], [-1.382, 2.866, 16.015], [-0.024, -0.011, 15.99], [-5.586, 4.436, 15.989], [-4.198, 1.549, 16.0], [-8.37, 3.076, 15.936], [-6.992, 0.237, 15.93], [-12.604, 4.655, 15.982], [-11.192, 1.772, 15.994], [-9.766, -1.116, 15.982], [-15.388, 3.271, 15.974], [-13.996, 0.436, 15.922], [-18.22, 1.984, 15.984], [-16.798, -0.903, 15.986], [-20.991, 0.665, 15.927], [-19.607, -2.2, 15.986], [-21.699, -1.438, 16.038], [-20.314, 2.752, 16.092], [-18.906, -0.109, 16.096], [-2.098, 0.769, 16.087], [-0.703, 4.948, 16.013], [-4.891, -0.528, 16.082], [-3.486, 3.654, 16.096], [-9.077, 0.996, 16.114], [-7.673, 5.18, 16.101], [-6.281, 2.329, 16.07], [-11.888, -0.317, 16.097], [-10.483, 3.859, 16.1], [-14.698, -1.654, 16.106], [-13.288, 2.532, 16.094], [-17.5, 4.056, 16.094], [-16.098, 1.19, 16.092], [-2.099, 0.771, 13.831], [-0.7, 4.957, 13.831], [-21.689, -1.432, 13.831], [-4.898, -0.551, 13.831], [-3.498, 3.635, 13.831], [-7.696, 5.178, 13.831], [-6.297, 2.314, 13.831], [-11.894, -0.33, 13.831], [-10.495, 3.856, 13.831], [-9.095, 0.992, 13.831], [-14.692, -1.652, 13.831], [-13.293, 2.534, 13.831], [-17.491, 4.076, 13.831], [-16.092, 1.212, 13.831], [-20.29, 2.754, 13.831], [-18.89, -0.11, 13.831], [-20.989, 0.661, 13.82], [-19.59, -2.203, 13.82], [-18.191, 1.983, 13.82], [-1.399, 2.864, 13.82], [0.0, 0.0, 13.82], [-4.198, 1.542, 13.82], [-2.799, 5.729, 13.82], [-8.396, 3.085, 13.82], [-6.996, 0.22, 13.82], [-5.597, 4.407, 13.82], [-11.194, 1.763, 13.82], [-9.795, -1.102, 13.82], [-13.993, 0.441, 13.82], [-12.594, 4.627, 13.82], [-16.791, -0.881, 13.82], [-15.392, 3.305, 13.82], [-1.399, 2.864, 11.584], [0.0, 0.0, 11.584], [-20.989, 0.661, 11.584], [-4.198, 1.542, 11.584], [-2.799, 5.729, 11.584], [-6.996, 0.22, 11.584], [-5.597, 4.407, 11.584], [-11.194, 1.763, 11.584], [-9.795, -1.102, 11.584], [-8.396, 3.085, 11.584], [-13.993, 0.441, 11.584], [-12.594, 4.627, 11.584], [-16.791, -0.881, 11.584], [-15.392, 3.305, 11.584], [-19.59, -2.203, 11.584], [-18.191, 1.983, 11.584], [-20.29, 2.754, 11.594], [-18.89, -0.11, 11.594], [-17.491, 4.076, 11.594], [-0.7, 4.957, 11.594], [-21.689, -1.432, 11.594], [-3.498, 3.635, 11.594], [-2.099, 0.771, 11.594], [-7.696, 5.178, 11.594], [-6.297, 2.314, 11.594], [-4.898, -0.551, 11.594], [-10.495, 3.856, 11.594], [-9.095, 0.992, 11.594], [-13.293, 2.534, 11.594], [-11.894, -0.33, 11.594], [-16.092, 1.212, 11.594], [-14.692, -1.652, 11.594], [-0.7, 4.957, 9.375], [-21.689, -1.432, 9.375], [-20.29, 2.754, 9.375], [-3.498, 3.635, 9.375], [-2.099, 0.771, 9.375], [-6.297, 2.314, 9.375], [-4.898, -0.551, 9.375], [-10.495, 3.856, 9.375], [-9.095, 0.992, 9.375], [-7.696, 5.178, 9.375], [-13.293, 2.534, 9.375], [-11.894, -0.33, 9.375], [-16.092, 1.212, 9.375], [-14.692, -1.652, 9.375], [-18.89, -0.11, 9.375], [-17.491, 4.076, 9.375], [-19.59, -2.203, 9.354], [-18.191, 1.983, 9.354], [-16.791, -0.881, 9.354], [0.0, 0.0, 9.354], [-20.989, 0.661, 9.354], [-2.799, 5.729, 9.354], [-1.399, 2.864, 9.354], [-6.996, 0.22, 9.354], [-5.597, 4.407, 9.354], [-4.198, 1.542, 9.354], [-9.795, -1.102, 9.354], [-8.396, 3.085, 9.354], [-12.594, 4.627, 9.354], [-11.194, 1.763, 9.354], [-15.392, 3.305, 9.354], [-13.993, 0.441, 9.354], [0.0, 0.0, 7.26], [-20.989, 0.661, 7.26], [-19.59, -2.203, 7.26], [-2.799, 5.729, 7.26], [-1.399, 2.864, 7.26], [-5.597, 4.407, 7.26], [-4.198, 1.542, 7.26], [-9.795, -1.102, 7.26], [-8.396, 3.085, 7.26], [-6.996, 0.22, 7.26], [-12.594, 4.627, 7.26], [-11.194, 1.763, 7.26], [-15.392, 3.305, 7.26], [-13.993, 0.441, 7.26], [-18.191, 1.983, 7.26], [-16.791, -0.881, 7.26], [-18.89, -0.11, 7.062], [-17.491, 4.076, 7.062], [-16.092, 1.212, 7.062], [-21.689, -1.432, 7.062], [-20.29, 2.754, 7.062], [-2.099, 0.771, 7.062], [-0.7, 4.957, 7.062], [-6.297, 2.314, 7.062], [-4.898, -0.551, 7.062], [-3.498, 3.635, 7.062], [-9.095, 0.992, 7.062], [-7.696, 5.178, 7.062], [-11.894, -0.33, 7.062], [-10.495, 3.856, 7.062], [-14.692, -1.652, 7.062], [-13.293, 2.534, 7.062]]}}], "notes_on_the_results": {"notes": ["some of the sheet's atoms lie about a bond's length from the contact's, so mixed states may lie in its gap"]}, "run_times": ["starting structure from the learned potential PET-MAD, 2 runs (150 to 182 atoms): 83 to 124 s each on 16 vCPUs (AMD EPYC, Intel Xeon).", "r²SCAN+rVV10 relaxation in our DFT code, 2 runs (150 to 182 atoms): 3,844 to 4,746 s each on 60 vCPUs (Intel Xeon).", "r²SCAN+rVV10 single point in our DFT code, 2 runs (150 to 182 atoms): 242 to 350 s each on 60 vCPUs (AMD EPYC, Intel Xeon).", "r²SCAN+rVV10 single points on the whole and its two parts in our DFT code, 2 runs (150 to 182 atoms): 448 to 536 s each on 60 vCPUs (AMD EPYC).", "single point in r²SCAN+rVV10, in our DFT code, 2 runs (128 to 160 atoms): 156 to 274 s each on 32 vCPUs (AMD EPYC, Intel Xeon)."]}